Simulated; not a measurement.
{"material": "amorphous Al₃O₃N", "defect": "O in place of N", "method": "These results are calculated by density functional theory, in the hybrid HSE06 unless a key names another functional. The film is modelled by 6 periodic cells, with no surface, which were chosen from 12 for a low energy and a wide gap. First the learned potential PET-MAD-S 1.6 quenched them from the melt at about 60 K/ps, with springs to keep hot anions from pairing. r²SCAN then aged each by keeping whichever of over 100 local disturbances lowered it, and r²SCAN+rVV10 relaxed it to zero stress. Plain r²SCAN then relaxed its atoms once more. Each site is a random N atom of a cell. The film only relaxes about the defect, and isn't melted or annealed with it, so an impurity that was there during growth may be bonded otherwise. Our plane-wave PAW DFT code relaxed each charge at fixed volume and spin, first in r²SCAN (500 eV) from distorted starts and from the neighbouring charges' structures, and then in HSE06 (450 eV) from the best of those, at the k-point (¼, ¼, ¼), with Γ too for the band edges. Spin–orbit coupling and zero-point motion are left out. Charged cells have Kumagai and Oba's correction, and vertical levels that of Gake et al., both in our own code, with the film's dielectric constants from perturbation theory in r²SCAN, at Γ in one to three of its cells.", "known_error": "In our tests, mostly on vacancies, H and main-group guests in oxides and nitrides, a site's thermodynamic level in HSE06 moved by 0.05 eV in VASP at the same structures (root mean square), by 0.2 in a cell four times as large, and by 0.2 with 60% more starts, which moved a mean of six sites by 0.1. Most hardly moved, and a few by 1 eV or more. Those starts moved HSE06's vertical levels by 0.4 eV, and formation energies in both HSE06 and r²SCAN by 0.2, apart from two sites in Si₃N₄. Where we compared them, HSE06's gaps of such cells lay from about 1.5 eV under measured ones (SiO₂ and AlN) to about 1 over (Nb₂O₅), so whether a level near an edge is in a real film's gap isn't settled.", "check_against_measurements": "We found no measured level of an identified defect in an amorphous nitride. In HSE06, eleven vertical levels in amorphous oxides were 0.9 eV from measured absorption, photoemission and detrapping energies (root mean square), which misses our bar of 0.6, though an absorption also has the attraction that these leave out. The error in a change was 1.2 eV, against 2.1 for predicting none. HSE06's thermodynamic levels in two silicate glasses failed against redox potentials in melts: under 80% of pairs were in order, and changes were worse than predicting none. A melt compensates each charge and these cells don't, and the errors follow the defect's charge, by about 1 eV for each unit.", "definitions": "A level is the Fermi level at which two relaxed charges are equal in energy, whatever barrier lies between them. A vertical level keeps the atoms of its first charge, and has no attraction between electron and hole. Each method's edges are its own highest filled and lowest empty levels of the same cell with nothing added. They can be tail states, and they and the film's own traps can lie on the miscoordinated atoms that a fast quench leaves. U is the level at which a charge gains an electron less that at which it loses one. It is given only at sites where every carrier is on or beside the defect, so its mean needn't be the difference of the mean levels. A carrier counts as spread if under about half of it lies in a sphere of 15 atoms' volume. So small a cell can't hold a shallow, hydrogen-like state. A state with no unpaired electron is spin-restricted. Each method has its own state of each charge, which is the lowest that it found, except that one with a spread carrier has to be 0.7 eV lower to count, and one with a carrier trapped elsewhere 0.5 eV. Charges that weren't tried can be lower, as the film itself can trap further carriers. A bond is any contact within 0.45 Å of the covalent radii's sum that no third atom bridges at over 80°. Formation energies have the Fermi level at the method's own valence edge, and exchange atoms with O₂ molecules and N₂ molecules. They leave out what the glass itself gained, where undoing the defect shows a gain.", "charges_tried": ["+1", "0", "−1"], "sites": 6, "levels": [{"charges": "+1/0", "above_valence_edge_in_hse06_ev": {"mean": 4.4, "standard_deviation": 0.32, "sites": 6}, "below_conduction_edge_in_hse06_ev": {"mean": 0.17, "standard_deviation": 0.22, "sites": 6}, "above_valence_edge_by_site_in_hse06_ev": [4.47, 4.31, 4.92, 4.55, 4.14, 4.04], "above_valence_edge_where_all_carriers_are_on_or_beside_the_defect_in_hse06_ev": {"mean": 4.3, "standard_deviation": 0.26, "sites": 3}, "above_valence_edge_in_r2scan_ev": {"mean": 3.66, "standard_deviation": 0.27, "sites": 6}, "notes_on_hse06": ["At 3 of the 6 sites a carrier lies mainly on the film's atoms beyond the defect's first neighbours at charge 0, in a trap that the film has anyway or that the defect made.", "At 3 of the 6 sites the spin changes on the atoms beside the O, and hardly on the O itself.", "At 2 of the 6 sites it lies above the conduction edge, so charge 0 is at best metastable."]}, {"charges": "0/−1", "above_valence_edge_in_hse06_ev": {"mean": 3.92, "standard_deviation": 0.28, "sites": 6}, "below_conduction_edge_in_hse06_ev": {"mean": 0.65, "standard_deviation": 0.32, "sites": 6}, "above_valence_edge_by_site_in_hse06_ev": [4.06, 3.99, 4.29, 3.46, 3.93, 3.81], "above_valence_edge_where_all_carriers_are_on_or_beside_the_defect_in_hse06_ev": {"mean": 3.99, "sites": 1}, "above_valence_edge_in_r2scan_ev": {"mean": 3.33, "standard_deviation": 0.25, "sites": 6}, "notes_on_hse06": ["At 3 of the 6 sites a carrier lies mainly on the film's atoms beyond the defect's first neighbours at charge 0 and −1, in a trap that the film has anyway or that the defect made.", "At 2 of the 6 sites a carrier lies mainly on the film's atoms beyond the defect's first neighbours at charge −1, in a trap that the film has anyway or that the defect made.", "At 1 of the 6 sites the spin changes on the atoms beside the O, and hardly on the O itself."]}, {"charges": "+1/−1", "above_valence_edge_in_hse06_ev": {"mean": 4.16, "standard_deviation": 0.25, "sites": 6}, "below_conduction_edge_in_hse06_ev": {"mean": 0.41, "standard_deviation": 0.22, "sites": 6}, "above_valence_edge_by_site_in_hse06_ev": [4.27, 4.15, 4.6, 4.0, 4.04, 3.93], "above_valence_edge_where_all_carriers_are_on_or_beside_the_defect_in_hse06_ev": {"mean": 4.15, "sites": 1}, "above_valence_edge_in_r2scan_ev": {"mean": 3.5, "standard_deviation": 0.22, "sites": 6}, "notes_on_hse06": ["At 5 of the 6 sites a carrier lies mainly on the film's atoms beyond the defect's first neighbours at charge −1, in a trap that the film has anyway or that the defect made."]}], "vertical_levels": [{"from_charge": "0", "to_charge": "+1", "above_valence_edge_in_hse06_ev": {"mean": 2.26, "standard_deviation": 0.42, "sites": 3}, "below_conduction_edge_in_hse06_ev": {"mean": 2.19, "standard_deviation": 0.61, "sites": 3}, "above_valence_edge_by_site_in_hse06_ev": [null, 2.62, null, 1.79, null, 2.36], "notes_on_hse06": ["At 3 of the 6 sites there is no value, as a carrier lay away from the defect, the orbital nearest the gap wasn't the defect's, the changed state wasn't found on it, or a calculation failed. The mean leaves such sites out."]}, {"from_charge": "−1", "to_charge": "0", "above_valence_edge_in_hse06_ev": {"mean": 2.29, "sites": 1}, "below_conduction_edge_in_hse06_ev": {"mean": 2.48, "sites": 1}, "above_valence_edge_by_site_in_hse06_ev": [null, 2.29, null, null, null, null], "notes_on_hse06": ["At 5 of the 6 sites there is no value, as a carrier lay away from the defect, the orbital nearest the gap wasn't the defect's, the changed state wasn't found on it, or a calculation failed. The mean leaves such sites out."]}], "u_by_charge_in_hse06_ev": {"0": {"mean": -0.33, "sites": 1}}, "states_in_hse06": [{"charge": "+1", "sites_where_it_is_the_lowest_of_the_charges_tried_somewhere_in_the_gap": 6, "sites_by_unpaired_electrons": {"0": 6}, "bonds_of_the_added_O": {"Al": {"mean_number": 3.3, "mean_length_angstrom": 1.87}}, "formation_energy_in_hse06_ev": {"mean": -5.63, "standard_deviation": 0.59, "sites": 6}, "formation_energy_in_r2scan_ev": {"mean": -4.94, "standard_deviation": 0.58, "sites": 6}}, {"charge": "0", "sites_by_where_its_carriers_lie": {"some trapped elsewhere in the film": 3, "on or beside the defect": 3}, "sites_where_it_is_the_lowest_of_the_charges_tried_somewhere_in_the_gap": 0, "sites_by_unpaired_electrons": {"1": 6}, "sites_by_element_with_most_spin": {"Al": 6}, "the_guests_spin_and_bonds_are_of": "the 3 of these sites with no carrier elsewhere", "spin_on_the_added_O_where_the_state_has_unpaired_electrons": {"mean": 0.07, "standard_deviation": 0.02, "sites": 3}, "bonds_of_the_added_O": {"Al": {"mean_number": 3.3, "mean_length_angstrom": 1.87}}, "formation_energy_in_hse06_ev": {"mean": -1.22, "standard_deviation": 0.59, "sites": 6}, "formation_energy_in_r2scan_ev": {"mean": -1.28, "standard_deviation": 0.58, "sites": 6}}, {"charge": "−1", "sites_by_where_its_carriers_lie": {"some trapped elsewhere in the film": 5, "on or beside the defect": 1}, "sites_where_it_is_the_lowest_of_the_charges_tried_somewhere_in_the_gap": 6, "sites_by_unpaired_electrons": {"0": 6}, "the_guests_spin_and_bonds_are_of": "the 1 of these sites with no carrier elsewhere", "bonds_of_the_added_O": {"Al": {"mean_number": 4.0, "mean_length_angstrom": 1.95}}, "formation_energy_in_hse06_ev": {"mean": 2.7, "standard_deviation": 0.54, "sites": 6}, "formation_energy_in_r2scan_ev": {"mean": 2.06, "standard_deviation": 0.53, "sites": 6}}], "film": {"cells": 6, "atoms_in_a_cell": {"Al": 48, "N": 16, "O": 48}, "atoms_of_all_its_cells_by_number_of_bonds_in_r2scan": {"Al": {"4": 186, "5": 93, "6": 9}, "N": {"3": 4, "4": 92}, "O": {"2": 8, "3": 255, "4": 25}}, "density_in_r2scan_rvv10_g_per_cm3": 3.16, "static_dielectric_constant_in_r2scan": 9.03, "electronic_dielectric_constant_in_r2scan": 3.19, "gap_in_hse06_ev": 4.57, "gap_in_r2scan_ev": 3.68, "cells_found_to_trap_one_hole_stably_with_nothing_added_in_hse06": "6 of 6", "level_of_that_hole_above_valence_edge_in_hse06_ev": {"mean": 0.97, "standard_deviation": 0.38, "sites": 6}, "cells_found_to_trap_one_electron_stably_with_nothing_added_in_hse06": "0 of 6"}, "run_times": ["a batch of r²SCAN relaxations in our DFT code, 85 runs (112 atoms): 11 to 683 s each on 16 vCPUs (AMD EPYC, Intel Xeon).", "a batch of r²SCAN single points in our DFT code, 6 runs (112 atoms): 9 to 14 s each on 16 vCPUs (AMD EPYC).", "a batch of HSE06 relaxations in our DFT code, 32 runs (2 to 112 atoms): 13 to 770 s each on 16 vCPUs (AMD EPYC, Intel Xeon).", "a batch of HSE06 single points in our DFT code, 9 runs (112 atoms): 21 to 169 s each on 16 vCPUs (AMD EPYC)."]}